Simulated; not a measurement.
{"material": "amorphous SiO₂/largely crystalline HfO₂ with an oxide layer of 50% Mg and 50% Tm, at 3.6×10¹⁴ cations/cm²", "family": "thinner and thicker dipole layers between amorphous silica and largely crystalline hafnia", "design": {"dopant": "Mg", "codopant": "Tm", "share": 50, "cations": 4}, "added_cations_1e14_per_cm2": {"Mg": 1.81, "Tm": 1.81}, "method": "Learned potentials made this structure. NEP89 quenched the two films, and PET-MAD relaxed them, and then, with every mass set to 25 u, melted the middle of the stack at 5000 K, held it at 3200 K for 4.5 ps, cooled it to 1400 K in 9 ps and then to 100 K, and relaxed it. r²SCAN in our DFT code at 500 eV (PAW, Γ point, dipole correction) then relaxed it for up to 12 steps, towards 0.12 eV/Å. Atoms tagged 0 stayed where the potentials put them, and those tagged 2 moved as one body. The undoped stacks' and crystalline oxides' values were calculated beforehand in our DFT code, with the same PAW files. A threshold shift is the vacuum step of a blank, which is the same stack with a layer of HfO₂, less this stack's. The learned potential is poor for open 4f shells, so it melted Lu in place of Tm, and only the DFT relaxation tells the two apart. There Tm is trivalent, with its 4f electrons held in the core, so their levels are left out of the gap. The blank's layer has as many cations as this one. What HSE06 adds to the blank is taken from a blank with eight. No cell was tested for whether bonds still join the silica to the hafnia.", "check_against_measurements": "At this dose the method failed its check. With La, Al and Y, mean shifts from the blank were 0.165 V off, where predicting no shift gives 0.166, though the three came out in the measured order. From the stack with no layer, which wasn't the check's zero, they were 0.05 V off. The measured values were interpolated or scaled from other doses, and the other elements and quantities are unchecked at this one. Measured with Mg alone, in other stacks: −0.2 V (Ritzenthaler et al., ICICDT 2015) and −0.5 V (Sato et al., VLSI Symposium 2008), both at unknown doses. No measured shift was compared for Tm.", "limits": "There is no silicon channel, gate metal or fixed charge, and the layer was put at the interface by hand. The potentials have no explicit long-range electrostatics. PET-MAD's energies favour large dipoles more than r²SCAN's do, so it probably exaggerates differences between layers. The slab's free faces can set its gap. The melt's height is fixed by an assumed volume for each oxide, which the added thickness mostly repeats.", "note": "This is one small glass. Its step scatters from glass to glass by 0.6 to 1.2 V, depending on the layer, so only the mean of many is a prediction. A state's shares are as our DFT code divides it among the atoms, and another division would give other shares.", "caution": "Some of these results are doubtful; see the notes after them.", "zero_of_the_shifts": "The blank only adds HfO₂ to HfO₂, which should shift nothing, yet its vacuum step lies 0.21 ± 0.05 V from that of the stack with no layer, for an unknown cause. So the zero of these shifts is unsure by about that much, and those from the blank were mostly more negative than the measured ones.", "threshold_shift_of_all_cells_V": {"mean": -0.26, "standard_error": 0.084, "cells": 127, "mean_from_the_stack_with_no_layer": -0.047}, "r2SCAN": {"vacuum_step_hafnia_less_silica_eV": -0.171, "slab_gap_eV": 4.451, "highest_filled_state_shares": {"Si": 0.0, "O": 0.94, "Hf": 0.06, "Tm": 0.0, "Mg": 0.0}, "lowest_empty_state_shares": {"Si": 0.12, "O": 0.59, "Hf": 0.18, "Tm": 0.03, "Mg": 0.09}, "threshold_shift_V": -1.542, "largest_force_left_eV_per_angstrom": 0.119, "dopants": {"Mg": {"effective_coordination_number": 3.28, "oxygen_bond_angstrom": 1.968, "share_of_its_oxygens_on_Si": 0.83, "share_of_its_oxygens_on_Hf": 0.33}, "Tm": {"effective_coordination_number": 5.37, "oxygen_bond_angstrom": 2.251, "share_of_its_oxygens_on_Si": 0.27, "share_of_its_oxygens_on_Hf": 0.73}}, "Si_O_Si_bridges": 43, "oxygens_on_one_Si": 10, "O_O_bonds": 0}, "structure_from_the_learned_potentials": {"cell_angstrom": [10.5, 10.5, 28.0], "elements": "Si O Si O O O O Si Si Si O Si Si O O O O O Si O O O Si Si O O Si O O Si Si O Si O O O O O Si O O Si O O O O O Si Si O O O O Si Si O O O O O O Si Si O O O O Si O Si O O O Hf Hf O Hf Hf O Hf Hf O O O O O O O O O Hf Hf Hf O O O O O O O Hf Hf Hf Hf O O O O Hf O O O Hf O O Hf O O O O O Hf O O O O O Hf O O O O Hf O Hf Hf Hf Hf O O O O O Hf O O Tm Tm O O O Mg Mg", "tags": "111110010000110110011101010101100001001110000101001011000001110010111011222111211211211111222111121211121212111112122212112122121112111112111221111111111", "positions_angstrom": [[6.514, 6.911, 9.866], [0.307, 0.182, 12.508], [3.702, 3.288, 13.86], [4.693, 2.357, 12.916], [7.214, 0.408, 9.884], [4.228, 0.771, 6.146], [3.615, 0.023, 8.501], [0.422, 6.482, 11.94], [8.544, 1.323, 6.262], [1.654, 8.799, 6.766], [7.317, 7.693, 6.243], [6.32, 3.353, 6.298], [8.001, 5.868, 12.602], [6.804, 3.111, 10.404], [10.498, 6.438, 8.687], [7.245, 6.355, 11.215], [9.51, 6.661, 12.762], [3.289, 8.769, 6.597], [4.272, 9.977, 7.116], [6.478, 8.515, 10.045], [9.235, 3.444, 9.968], [7.367, 6.045, 14.044], [1.027, 1.058, 5.977], [5.588, 2.796, 9.411], [3.034, 5.487, 8.163], [4.644, 1.729, 10.282], [7.544, 6.204, 6.886], [0.859, 7.874, 11.23], [8.376, 9.32, 8.126], [4.434, 1.13, 11.827], [8.189, 3.12, 11.201], [3.107, 3.1, 7.272], [0.102, 6.146, 7.108], [7.594, 2.522, 5.713], [7.888, 10.376, 5.846], [8.534, 1.753, 11.984], [9.104, 5.886, 6.579], [1.35, 9.315, 8.308], [0.279, 3.747, 10.316], [9.85, 0.084, 9.999], [1.536, 6.267, 13.122], [2.081, 4.222, 7.807], [1.308, 1.248, 7.583], [0.946, 4.78, 6.8], [2.177, 1.953, 5.199], [0.329, 5.128, 11.11], [8.712, 1.345, 7.906], [6.748, 9.786, 11.0], [7.343, 9.203, 6.846], [6.665, 4.953, 6.306], [5.544, 10.423, 11.859], [1.139, 9.95, 5.719], [3.086, 0.399, 12.377], [3.869, 5.46, 9.578], [8.544, 0.18, 9.03], [5.803, 9.532, 7.238], [6.145, 2.661, 7.776], [0.892, 7.412, 6.458], [7.179, 6.339, 8.465], [8.283, 4.294, 12.313], [1.339, 3.65, 9.122], [0.403, 0.881, 11.053], [2.012, 0.276, 8.694], [4.918, 3.121, 5.461], [2.971, 5.531, 10.932], [10.025, 1.533, 5.617], [0.622, 2.458, 11.267], [3.117, 6.058, 12.498], [4.67, 4.094, 9.449], [3.613, 2.255, 5.972], [4.935, 6.642, 9.692], [7.953, 9.437, 11.99], [2.068, 9.61, 20.952], [9.074, 7.938, 22.082], [0.335, 5.502, 20.474], [2.222, 4.84, 16.848], [8.938, 2.575, 19.887], [8.751, 0.189, 13.298], [9.084, 4.512, 20.979], [4.124, 4.372, 17.239], [5.619, 7.404, 17.963], [7.325, 6.694, 22.21], [7.331, 0.699, 14.611], [7.304, 1.235, 19.744], [5.572, 1.546, 21.656], [3.835, 6.144, 18.512], [7.287, 8.655, 18.032], [7.463, 6.218, 18.458], [3.702, 4.804, 13.322], [5.225, 2.63, 17.658], [3.815, 0.211, 21.489], [7.316, 0.21, 21.501], [5.572, 7.947, 22.076], [3.658, 8.59, 17.819], [3.788, 3.757, 19.272], [2.275, 2.563, 14.042], [1.762, 0.035, 16.249], [3.827, 9.133, 22.792], [1.947, 9.207, 14.146], [9.075, 1.542, 21.672], [0.448, 0.265, 17.769], [1.546, 0.734, 14.248], [3.418, 9.164, 15.884], [3.835, 5.505, 20.472], [4.351, 3.387, 15.358], [2.074, 1.546, 21.654], [9.539, 1.978, 17.817], [2.063, 7.04, 20.275], [8.659, 2.105, 16.012], [3.825, 1.271, 19.734], [0.599, 8.73, 18.482], [8.992, 9.115, 14.596], [2.167, 2.534, 19.868], [5.585, 4.519, 20.969], [1.698, 2.279, 17.818], [0.314, 0.208, 21.499], [5.565, 7.039, 20.27], [3.824, 6.692, 22.213], [9.328, 9.779, 17.117], [0.32, 9.128, 22.801], [9.53, 4.014, 16.169], [7.509, 9.545, 16.131], [7.314, 9.131, 22.801], [1.846, 7.631, 16.16], [2.084, 4.516, 20.971], [0.325, 6.688, 22.219], [7.334, 3.669, 19.366], [7.34, 5.503, 20.472], [0.284, 3.609, 19.47], [9.197, 7.022, 16.385], [7.1, 3.249, 15.587], [5.574, 9.611, 20.94], [5.633, 1.777, 15.889], [0.325, 5.962, 18.438], [0.572, 3.94, 17.453], [9.117, 7.764, 18.247], [5.605, 2.549, 19.824], [2.071, 7.942, 22.081], [5.616, 8.542, 16.126], [10.104, 1.271, 14.801], [0.45, 0.969, 19.676], [9.077, 7.035, 20.274], [9.068, 9.606, 20.955], [2.03, 7.296, 18.118], [5.563, 5.727, 16.743], [1.752, 0.456, 10.236], [0.117, 7.731, 14.86], [7.638, 5.345, 16.005], [3.798, 7.476, 12.564], [7.126, 0.85, 16.954], [4.254, 0.4, 15.389], [0.156, 8.141, 9.465], [2.578, 8.948, 12.296]]}, "structure_after_r2SCAN": {"cell_angstrom": [10.5, 10.5, 28.0], "elements": "Si O Si O O O O Si Si Si O Si Si O O O O O Si O O O Si Si O O Si O O Si Si O Si O O O O O Si O O Si O O O O O Si Si O O O O Si Si O O O O O O Si Si O O O O Si O Si O O O Hf Hf O Hf Hf O Hf Hf O O O O O O O O O Hf Hf Hf O O O O O O O Hf Hf Hf Hf O O O O Hf O O O Hf O O Hf O O O O O Hf O O O O O Hf O O O O Hf O Hf Hf Hf Hf O O O O O Hf O O Tm Tm O O O Mg Mg", "tags": "111110010000110110011101010101100001001110000101001011000001110010111011222111211211211111222111121211121212111112122212112122121112111112111221111111111", "positions_angstrom": [[6.511, 6.896, 9.851], [0.398, 0.112, 12.415], [3.767, 3.216, 13.727], [4.763, 2.325, 12.763], [7.206, 0.398, 9.855], [4.228, 0.771, 6.146], [3.615, 0.023, 8.501], [0.484, 6.454, 11.833], [8.544, 1.323, 6.262], [1.654, 8.799, 6.766], [7.317, 7.693, 6.243], [6.32, 3.353, 6.298], [8.068, 5.842, 12.524], [6.824, 3.096, 10.394], [10.498, 6.438, 8.687], [7.265, 6.337, 11.171], [9.56, 6.651, 12.608], [3.289, 8.769, 6.597], [4.272, 9.977, 7.116], [6.445, 8.5, 9.987], [9.263, 3.41, 9.891], [7.464, 6.017, 13.968], [1.027, 1.058, 5.977], [5.609, 2.777, 9.4], [3.034, 5.487, 8.163], [4.702, 1.647, 10.198], [7.544, 6.204, 6.886], [0.958, 7.841, 11.14], [8.376, 9.32, 8.126], [4.495, 1.066, 11.739], [8.238, 3.078, 11.144], [3.107, 3.1, 7.272], [0.102, 6.146, 7.108], [7.594, 2.522, 5.713], [7.888, 10.376, 5.846], [8.638, 1.691, 11.874], [9.104, 5.886, 6.579], [1.35, 9.315, 8.308], [0.296, 3.713, 10.275], [9.88, 0.065, 9.948], [1.557, 6.232, 13.062], [2.081, 4.222, 7.807], [1.308, 1.248, 7.583], [0.946, 4.78, 6.8], [2.177, 1.953, 5.199], [0.377, 5.099, 11.032], [8.712, 1.345, 7.906], [6.78, 9.742, 10.949], [7.343, 9.203, 6.846], [6.665, 4.953, 6.306], [5.598, 10.362, 11.834], [1.139, 9.95, 5.719], [3.15, 0.339, 12.28], [3.875, 5.431, 9.569], [8.544, 0.18, 9.03], [5.803, 9.532, 7.238], [6.145, 2.661, 7.776], [0.892, 7.412, 6.458], [7.179, 6.339, 8.465], [8.362, 4.266, 12.233], [1.368, 3.599, 9.1], [0.4, 0.895, 11.015], [2.012, 0.276, 8.694], [4.918, 3.121, 5.461], [2.983, 5.536, 10.916], [10.025, 1.533, 5.617], [0.636, 2.464, 11.263], [3.156, 6.027, 12.483], [4.651, 4.05, 9.468], [3.613, 2.255, 5.972], [4.94, 6.609, 9.674], [8.043, 9.363, 11.843], [2.288, 9.409, 20.68], [9.294, 7.737, 21.81], [0.555, 5.301, 20.202], [2.436, 4.67, 16.58], [9.157, 2.388, 19.635], [8.876, 0.071, 13.183], [9.303, 4.311, 20.708], [4.322, 4.2, 17.017], [5.749, 7.244, 17.717], [7.544, 6.492, 21.938], [7.415, 0.601, 14.398], [7.521, 1.039, 19.482], [5.792, 1.345, 21.385], [4.015, 5.964, 18.264], [7.423, 8.448, 17.793], [7.706, 6.012, 18.164], [3.74, 4.755, 13.264], [5.419, 2.439, 17.407], [4.035, 0.01, 21.217], [7.536, 0.009, 21.229], [5.791, 7.746, 21.804], [3.859, 8.413, 17.583], [4.003, 3.561, 19.019], [2.344, 2.496, 13.912], [1.938, -0.175, 16.078], [4.046, 8.932, 22.52], [2.01, 9.093, 13.951], [9.294, 1.341, 21.401], [0.593, 0.074, 17.535], [1.722, 0.615, 14.136], [3.626, 8.972, 15.632], [4.055, 5.304, 20.201], [4.504, 3.237, 15.171], [2.293, 1.345, 21.383], [9.704, 1.776, 17.615], [2.283, 6.838, 20.004], [8.801, 1.982, 15.845], [4.042, 1.064, 19.462], [0.797, 8.542, 18.226], [9.094, 9.0, 14.428], [2.383, 2.332, 19.6], [5.805, 4.318, 20.698], [1.891, 2.108, 17.543], [0.534, 0.007, 21.228], [5.785, 6.838, 19.998], [4.044, 6.49, 21.941], [9.46, 9.558, 16.954], [0.54, 8.927, 22.529], [9.699, 3.852, 15.984], [7.634, 9.39, 15.947], [7.534, 8.93, 22.529], [2.099, 7.452, 15.904], [2.304, 4.315, 20.699], [0.545, 6.486, 21.947], [7.554, 3.474, 19.082], [7.559, 5.302, 20.2], [0.505, 3.418, 19.208], [9.438, 6.842, 16.166], [7.242, 3.121, 15.395], [5.793, 9.41, 20.668], [5.788, 1.619, 15.618], [0.563, 5.763, 18.176], [0.796, 3.779, 17.195], [9.296, 7.594, 18.005], [5.828, 2.342, 19.55], [2.29, 7.741, 21.809], [5.745, 8.413, 15.869], [10.25, 1.11, 14.7], [0.686, 0.78, 19.414], [9.297, 6.834, 20.002], [9.288, 9.405, 20.683], [2.226, 7.117, 17.869], [5.733, 5.578, 16.521], [1.766, 0.512, 10.214], [0.313, 7.646, 14.677], [7.838, 5.201, 15.891], [3.853, 7.434, 12.599], [7.265, 0.688, 16.734], [4.327, 0.275, 15.107], [0.108, 8.167, 9.445], [2.652, 8.889, 12.129]]}, "notes_on_the_results": {"known_limit": "Where our DFT code holds a lanthanide's 4f shell in the core, it uses pslibrary's PAW files with an added f projector. That projector was set by agreement with VASP, so a repeat in VASP isn't wholly independent. "}, "run_times": ["melt and quench of 2 cells with the learned potential PET-MAD, 64 runs (153 atoms): 1,889 to 3,567 s each on 4 vCPUs (AMD EPYC, Intel Xeon).", "r²SCAN relaxation in our DFT code, 128 runs (153 atoms): 100 to 646 s each on 16 vCPUs (AMD EPYC, Intel Xeon).", "HSE06 single point in our DFT code, 4 runs (153 atoms): 414 to 759 s each on 16 vCPUs (AMD EPYC)."]}